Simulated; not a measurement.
{"formula": "SrYAgTe2Se", "space_group": "Cmcm", "property": "Bader charges", "method": {"name": "r²SCAN+rVV10, with Bader's analysis of the density", "program": "our DFT code", "known_error": "In our tests on over 100 crystals, our DFT code's and VASP's mean charges of an element differed by 0.01 e in the median, and by about 0.3 e at most, in perchlorates, where our DFT code's match a calculation with all the electrons."}, "notes": ["A Bader charge is not an oxidation state: in a salt it's usually smaller, and in an alloy it also counts how the atoms share the space.", "Our own script averages the atoms' charges, and gives any maximum of the density on a bond between two like atoms of a non-metal or metalloid to those atoms.", "The values leave out spin–orbit coupling.", "The remaining notes are on the crystal's structure and ground state.", "r²SCAN+rVV10 puts Cu's and Ag's filled d levels too high, so such a compound's gap is typically 0.6 to 1.1 eV too narrow, and can close.", "With spin–orbit coupling a gap in r²SCAN+rVV10 is usually too narrow, so it needn't be nearer the real one than the gap without."], "values": {"mean_charges_e": {"Ag": 0.05, "Sr": 1.51, "Y": 1.89, "Te": -1.14, "Se": -1.17}, "mean_basin_volumes_Å3": {"Ag": 21.3, "Sr": 20.2, "Y": 15.9, "Te": 41.3, "Se": 31.1}}, "structure": {"cell": {"a": 4.375, "b": 14.471, "c": 10.811}, "sites": [["Ag", "4c", 0, 0.4767, 0.25], ["Sr", "4c", 0, 0.7384, 0.25], ["Y", "4a", 0, 0, 0], ["Te", "8f", 0, 0.3539, 0.0546], ["Se", "4c", 0, 0.0815, 0.25]], "relaxed_in": "r²SCAN+rVV10", "starting_structure": "a calculated one from the Open Quantum Materials Database"}, "ground_state": {"method": "r²SCAN+rVV10", "program": "our DFT code", "energy_above_hull_meV_per_atom": 27, "magnetic_order": "none"}, "run_times": {"this_property": ["Our DFT code, r²SCAN+rVV10 single point with Bader charges (12 atoms, 120 k-points): 32 s on 4 vCPUs (AMD EPYC)."]}}